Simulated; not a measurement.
{"material": "amorphous Si₅₄Mg₂₆Ti₂₀ oxide", "nominal_atomic_percent": {"Mg": 9.49, "O": 63.5, "Si": 19.71, "Ti": 7.3}, "how_its_cells_were_made": "The learned potential PET-MAD-S 1.6 cooled 6 melts of about 100 atoms (starting temperature 3600 to 4300 K) at 80 to 94 K/ps, with its pressure corrected to DFT's, to 45% of their starting temperature, and then to 300 K in a few ps. VASP, in r²SCAN+rVV10 without spin, then relaxed each glass's atoms and volume at 0 K. Springs kept the hot anions from pairing. So fast a quench leaves more disorder than a real glass has, and the composition may really crystallise or unmix.", "cells": 6, "density": {"method": "The volume that VASP's r²SCAN+rVV10 gave after the learned potential's quench.", "known_error": "It was 4% from the measured density (root mean square) in 45 oxide glasses and dense films.", "g_per_cm3": 2.83}, "thermal_conductivity": {"method": "Calculated by the harmonic theory of Allen and Feldman, in r²SCAN+rVV10 without spin, by our plane-wave PAW DFT code. That relaxed each cell's atoms again at its volume, to 0.003 eV/Å, and found its force constants by perturbation theory, at 500 eV and Γ. They were interpolated to 4×4×4 wavevectors, with the long-ranged forces of the Born charges. A mode's diffusivity sums its couplings to the others by the heat flux, and we gave that sum's delta function a Gaussian's standard deviation of 1.3 to 1.4 meV, which is four spacings of the lower half of the modes. The modes have Bose–Einstein statistics, and the structure is frozen at every temperature. Anharmonicity, the long free paths of sound waves, any electrons' heat and a film's interfaces are left out.", "known_error": "It usually reads low, and it failed its check on films. For about 55 bulk oxide glasses at room temperature, it gave a median 0.8 of the measured value, and 0.65 to 1.1 for eight in ten. About a quarter of those were measured as diffusivities, which we multiplied by our own heat capacities. For 19 oxide and nitride films the median was 0.8 too, but that range was 0.5 to 1.6, and it predicted the changes between one laboratory's films no better than assuming none. In–Zn and In–Ga–Zn oxides read 0.45 to 0.75, and no oxide of Hf or Zr could be checked. Other temperatures are nearly unchecked, and the cold values can be much lower still, as Si₃N₄'s was at 100 K.", "numerical_tests": "In tests on three to fourteen oxide cells each, other k-points, a higher cutoff or HSE06 moved the value at 300 K by under 2%. Twice the atoms moved Al₂O₃'s by 2%, and SiO₂'s by −1 ± 8%. VASP's force constants, with our own sum, agreed within 3% in two cells.", "cautions": ["Some of these results are doubtful; see the notes after them."], "at_300_k_w_per_m_k": 1.01, "its_standard_error_over_the_cells": 0.02, "by_cell_at_300_k_w_per_m_k": {"1": 0.947, "2": 0.999, "3": 1.01, "4": 1.1, "5": 0.998, "6": 1.0}, "thermal_diffusivity_at_300_k_mm2_per_s": 0.474, "by_temperature_w_per_m_k": {"100 K": 0.486, "150 K": 0.693, "200 K": 0.836, "250 K": 0.936, "300 K": 1.01, "400 K": 1.11, "500 K": 1.17, "600 K": 1.2}, "notes_on_the_results": {"cautions": ["In cells 4 and 5, some interpolated modes away from Γ are imaginary, and are left out."]}}, "minimum_thermal_conductivity": {"method": "Cahill and Pohl's formula, for comparison, with the speeds of sound from Voigt's averages of VASP's r²SCAN+rVV10 elastic constants. For those a learned potential proposed how the ions follow a strain.", "known_error": "For about 75 oxides and nitrides, the value at 300 K was a median 1.0 times the measured one, and 0.7 to 1.6 for eight in ten. Such cells' Young's moduli average about a fifth under the measured ones, so the speeds are probably a tenth low.", "longitudinal_and_transverse_speeds_km_per_s": [6.18, 3.5], "at_300_k_w_per_m_k": 1.1, "at_high_temperature_w_per_m_k": 1.3}, "thermodynamics": {"method": "Our harmonic sums over the same r²SCAN+rVV10 modes of our DFT code, at constant volume.", "known_error": "They weren't checked against measurements. They leave out anharmonicity, expansion, the glass transition and the configurational entropy.", "heat_capacity_j_per_g_k": {"100 K": 0.266, "150 K": 0.428, "200 K": 0.56, "250 K": 0.666, "300 K": 0.751, "400 K": 0.874, "500 K": 0.953, "600 K": 1.01}, "vibrational_entropy_at_300_k_j_per_k_and_mole_of_atoms": 15.2, "zero_point_energy_mev_per_atom": 92.0}, "vibrations": {"method": "Our sums over the same harmonic r²SCAN+rVV10 modes and Allen–Feldman diffusivities of our DFT code, with the cells pooled. A participation ratio is 1 where all atoms share a mode's energy equally.", "known_error": "They weren't checked against measurements. In four cells of various glasses, VASP's wavenumbers agreed within about 5 cm⁻¹ (root mean square). So small a cell describes the lowest band poorly, and overstates a localised mode's participation ratio.", "columns": ["per cent of the modes", "their mean diffusivity in mm²/s", "per cent of the conductivity at 300 K", "their mean participation ratio at Γ", "per cent of the infrared intensity at Γ, by the Born charges of every cell"], "by_wavenumber_per_cm": {"0 to 100": [5.1, 0.936, 15.4, 0.44, 0.4], "100 to 200": [13.3, 0.656, 27.1, 0.48, 1.3], "200 to 300": [14.9, 0.522, 22.6, 0.45, 4.2], "300 to 400": [14.5, 0.42, 15.8, 0.46, 8.9], "400 to 500": [12.3, 0.329, 9.1, 0.44, 11.5], "500 to 600": [8.5, 0.286, 4.6, 0.35, 8.3], "600 to 700": [5.7, 0.196, 1.8, 0.26, 7.1], "700 to 800": [5.0, 0.188, 1.2, 0.21, 8.0], "800 to 900": [4.7, 0.13, 0.6, 0.14, 12.2], "900 to 1000": [6.2, 0.183, 0.8, 0.15, 16.9], "1000 to 1100": [5.7, 0.229, 0.7, 0.15, 12.5], "1100 to 1200": [3.5, 0.229, 0.3, 0.09, 7.6], "1200 to 1300": [0.7, 0.13, 0.0, 0.04, 1.0]}}, "dielectric_response": {"method": "Perturbation theory in r²SCAN+rVV10 by our DFT code, on a shifted 2×2×2 mesh, with the ions' part from the harmonic modes at Γ. One soft mode can dominate that part in a cell, so these are medians over every cell.", "known_error": "These weren't themselves checked against measurements. In 356 oxide cells both constants were a median 2% above those of a method in VASP, whose static constant erred by about 25% against measured oxides. That one was 1.6 to 1.8 times too high for five of nine films with much La or Zr, and only 0.4 to 0.6 of the four highest measured constants, those of Nb₂O₅, SrTa₂O₆, LaLuO₃ and a bismuth borate.", "electronic_dielectric_constant": 2.88, "static_dielectric_constant": 8.07, "mean_born_charges_e": {"Mg": 2.13, "O": -1.83, "Si": 3.37, "Ti": 4.09}}, "run_times": ["r²SCAN+rVV10 relaxation, perturbation theory with a field and Allen–Feldman sums in our DFT code, 6 runs (96 to 102 atoms): 353 to 518 s each on 16 vCPUs (AMD EPYC)."]}